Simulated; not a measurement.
{"material": "AlAs₀.₈₇₅Sb₀.₁₂₅/Ge on Ge(110)", "family": "junctions between semiconductors of different families", "design": {"substrate": "Ge", "face": "110", "first": "AlAs0.875Sb0.125", "second": "Ge"}, "junction": "AlAs₀.₈₇₅Sb₀.₁₂₅/Ge on Ge(110)", "substrate": "Ge", "face": "110", "method": "VASP. Each layer is strained to the substrate's lattice and relaxed in r²SCAN+rVV10. Its band edges are HSE06's, plus the shift that spin–orbit coupling gives the valence edge in r²SCAN. A superlattice of the two, relaxed in r²SCAN, lines them up. An alloy's conduction edge is the centre of its lowest unfolded valley. Its valence edge comes from the centre of its cell's three top levels, split again by the standard three-band formula, with its parents' calculated splitting under this strain and the cell's own strength of spin–orbit coupling.", "check_against_measurements": {"summary": "Against 14 measured junctions between families, the barrier for holes missed by 0.38 eV on average and by up to 0.75. Ten have germanium or its tin alloy as one side, six of them from one laboratory, and all ten steps came out too large in size. Only two join a III–V to a II–VI, and both came out about 0.2 eV too small. The other two, with silicon and copper chloride, came out 0.6 eV too small, and silicon-rich layers were left out of these rules after that was seen. Ten were measured on (001), where the offset depends on the interface's make-up, and all were calculated on (110). Barriers for electrons missed by 0.34 on average, their changes were no better than predicting none, and the gaps weren't scored.", "properties": {"barrier for holes": {"bar": "missed, with values 0.38 eV off on average against a bar of 0.34, though its error in a change is 0.17 where predicting no change has 0.49", "least_change_taken_as_resolved": "0.65 eV"}}, "failed": {"barrier for electrons": "an error in a change of 0.34 eV, against a bar of 0.17 and 0.33 for predicting no change"}}, "limits": "The atoms are at rest and the interfaces abrupt. Each layer is taken as coherent and uniform, whether or not it could be grown so. This method's gaps are mostly too small, by up to about 0.3 eV in cubic III–V compounds, 0.5 in cubic II–VI ones and 0.9 in ZnO, so it can close a narrow gap that is really open. Real interfaces between families mix and dope each other, which is left out. Against the centre of the top levels in cells of 256 atoms, in r²SCAN without spin–orbit coupling, an alloy's valence edge was mostly within 0.04 eV, but up to 0.12 too low in alloys of very unlike anions, whose highest, partly localised level lay up to 0.18 above it. The small cell also mixes the valleys, so the conduction edge can lie 0.3 eV above the cell's lowest level, and is then uncertain by about 0.1.", "definition": "A barrier is the step in energy that a carrier meets in passing from the first layer into the second, as the mean of the superlattice's two interfaces. For electrons it is the second layer's conduction edge less the first's, and for holes the first layer's valence edge less the second's.", "barriers_eV": {"HSE06": {"electrons": 0.071, "holes": -0.958}, "HSE06 with spin–orbit coupling": {"electrons": 0.071, "holes": -0.951}}, "alignment_as_calculated": "of type II, with electrons in the first layer and holes in the second, whose edges lie 0.65 eV apart (within the method's error of touching), though its smaller barrier is near enough to zero for the method's error to change the type", "first_layer": {"material": "AlAs0.875Sb0.125", "cell": "one special quasirandom structure of 32 atoms", "unstrained_a_by_Vegards_law_A": 5.728, "mean_strain_in_plane_percent": -1.36, "strain_along_growth_axis_percent": 0.9, "mean_tensile_stress_in_plane_GPa": -2.2, "mean_bond_lengths_A": {"Al–As": 2.449, "Al–Sb": 2.589}, "band_gap_eV": {"HSE06": 1.699, "HSE06 with spin–orbit coupling": 1.596}, "HSE06_valleys_above_conduction_edge_eV": {"X": [0.11, 0.08, 0.0], "Δ": [0.23, 0.23, 0.14], "L": [0.99, 0.97, 0.76, 0.75], "Γ": [0.89]}, "splitting_of_top_two_valence_bands_from_its_parents_under_this_strain_eV": 0.105, "small_cells_own_highest_level_above_the_valence_edge_eV": 0.016, "structure_before_relaxing": {"cell_A": [[7.99, 0.0, 0.0], [0.0, 11.3, 0.0], [0.0, 0.0, 8.168]], "symbols": ["Al", "As", "Al", "As", "Al", "As", "Al", "As", "Al", "As", "Al", "As", "Al", "As", "Al", "As", "Al", "As", "Al", "As", "Al", "Sb", "Al", "As", "Al", "As", "Al", "As", "Al", "As", "Al", "Sb"], "positions_A": [[0.0, 0.0, 1.021], [0.0, 1.412, 3.063], [1.998, 2.825, 3.063], [1.998, 4.238, 1.021], [0.0, 0.0, 5.105], [0.0, 1.412, 7.147], [1.998, 2.825, 7.147], [1.998, 4.238, 5.105], [0.0, 5.65, 1.021], [0.0, 7.062, 3.063], [1.998, 8.475, 3.063], [1.998, 9.888, 1.021], [0.0, 5.65, 5.105], [0.0, 7.062, 7.147], [1.998, 8.475, 7.147], [1.998, 9.888, 5.105], [3.995, 0.0, 1.021], [3.995, 1.412, 3.063], [5.993, 2.825, 3.063], [5.993, 4.238, 1.021], [3.995, 0.0, 5.105], [3.995, 1.412, 7.147], [5.993, 2.825, 7.147], [5.993, 4.238, 5.105], [3.995, 5.65, 1.021], [3.995, 7.062, 3.063], [5.993, 8.475, 3.063], [5.993, 9.888, 1.021], [3.995, 5.65, 5.105], [3.995, 7.062, 7.147], [5.993, 8.475, 7.147], [5.993, 9.888, 5.105]]}, "structure_after_relaxing": {"cell_A": [[7.99, 0.0, 0.0], [0.0, 11.3, 0.0], [0.0, 0.0, 8.174]], "symbols": ["Al", "As", "Al", "As", "Al", "As", "Al", "As", "Al", "As", "Al", "As", "Al", "As", "Al", "As", "Al", "As", "Al", "As", "Al", "Sb", "Al", "As", "Al", "As", "Al", "As", "Al", "As", "Al", "Sb"], "positions_A": [[0.009, 0.009, 1.03], [0.015, 1.432, 3.048], [1.991, 2.862, 3.049], [1.983, 4.255, 1.041], [0.094, 0.097, 5.107], [0.019, 1.427, 7.174], [1.906, 2.946, 7.164], [1.984, 4.259, 5.088], [0.015, 5.66, 1.036], [0.02, 7.022, 3.05], [1.981, 8.457, 3.06], [1.979, 9.848, 1.038], [0.001, 5.682, 5.095], [0.019, 7.026, 7.168], [1.998, 8.478, 7.159], [1.968, 9.84, 5.093], [3.992, -0.077, 1.119], [3.98, 1.443, 3.037], [6.001, 2.841, 3.065], [6.008, 4.256, 1.04], [3.887, 0.012, 4.999], [3.985, 1.424, 7.168], [6.092, 2.923, 7.151], [6.009, 4.258, 5.089], [3.981, 5.637, 1.022], [3.974, 7.022, 3.05], [6.006, 8.374, 2.971], [6.016, 9.856, 1.041], [3.996, 5.66, 5.109], [3.975, 7.023, 7.169], [5.991, 8.398, 7.253], [6.008, 9.851, 5.098]]}}, "second_layer": {"material": "Ge", "cell": "four atoms", "unstrained_a_by_Vegards_law_A": 5.65, "mean_strain_in_plane_percent": 0.0, "strain_along_growth_axis_percent": -0.0, "mean_tensile_stress_in_plane_GPa": -0.1, "mean_bond_lengths_A": {"Ge–Ge": 2.447}, "band_gap_eV": {"HSE06": 0.812, "HSE06 with spin–orbit coupling": 0.716}, "HSE06_valleys_above_conduction_edge_eV": {"L": [-0.0, -0.0, 0.0, 0.0], "Γ": [0.09], "Δ": [0.24, 0.24, 0.24], "X": [0.44, 0.44, 0.44]}, "r2SCAN_splitting_of_top_two_valence_bands_eV": 0.0, "structure_before_relaxing": {"cell_A": [[3.995, 0.0, 0.0], [0.0, 5.65, 0.0], [0.0, 0.0, 3.995]], "symbols": ["Ge", "Ge", "Ge", "Ge"], "positions_A": [[0.0, 0.0, 0.999], [0.0, 1.412, 2.996], [1.998, 2.825, 2.996], [1.998, 4.238, 0.999]]}, "structure_after_relaxing": {"cell_A": [[3.995, 0.0, 0.0], [0.0, 5.65, 0.0], [0.0, 0.0, 3.995]], "symbols": ["Ge", "Ge", "Ge", "Ge"], "positions_A": [[0.0, 0.0, 0.999], [0.0, 1.412, 2.996], [1.998, 2.825, 2.996], [1.998, 4.238, 0.999]]}}, "superlattice_before_relaxing": {"cell_A": [[7.99, 0.0, 0.0], [0.0, 11.3, 0.0], [0.0, 0.0, 32.328]], "symbols": ["Al", "As", "Al", "As", "Al", "As", "Al", "As", "Al", "As", "Al", "As", "Al", "As", "Al", "As", "Al", "As", "Al", "As", "Al", "Sb", "Al", "As", "Al", "As", "Al", "As", "Al", "As", "Al", "Sb", "Al", "As", "Al", "As", "Al", "As", "Al", "As", "Al", "As", "Al", "As", "Al", "As", "Al", "As", "Al", "As", "Al", "As", "Al", "Sb", "Al", "As", "Al", "As", "Al", "As", "Al", "As", "Al", "Sb", "Ge", "Ge", "Ge", "Ge", "Ge", "Ge", "Ge", "Ge", "Ge", "Ge", "Ge", "Ge", "Ge", "Ge", "Ge", "Ge", "Ge", "Ge", "Ge", "Ge", "Ge", "Ge", "Ge", "Ge", "Ge", "Ge", "Ge", "Ge", "Ge", "Ge", "Ge", "Ge", "Ge", "Ge", "Ge", "Ge", "Ge", "Ge", "Ge", "Ge", "Ge", "Ge", "Ge", "Ge", "Ge", "Ge", "Ge", "Ge", "Ge", "Ge", "Ge", "Ge", "Ge", "Ge", "Ge", "Ge", "Ge", "Ge", "Ge", "Ge", "Ge", "Ge", "Ge", "Ge"], "positions_A": [[0.009, 0.009, 1.03], [0.015, 1.432, 3.048], [1.991, 2.862, 3.049], [1.983, 4.255, 1.041], [0.094, 0.097, 5.107], [0.019, 1.427, 7.174], [1.906, 2.946, 7.164], [1.984, 4.259, 5.088], [0.015, 5.66, 1.036], [0.02, 7.022, 3.05], [1.981, 8.457, 3.06], [1.979, 9.848, 1.038], [0.001, 5.682, 5.095], [0.019, 7.026, 7.168], [1.998, 8.478, 7.159], [1.968, 9.84, 5.093], [3.992, 11.223, 1.119], [3.98, 1.443, 3.037], [6.001, 2.841, 3.065], [6.008, 4.256, 1.04], [3.887, 0.012, 4.999], [3.985, 1.424, 7.168], [6.092, 2.923, 7.151], [6.009, 4.258, 5.089], [3.981, 5.637, 1.022], [3.974, 7.022, 3.05], [6.006, 8.374, 2.971], [6.016, 9.856, 1.041], [3.996, 5.66, 5.109], [3.975, 7.023, 7.169], [5.991, 8.398, 7.253], [6.008, 9.851, 5.098], [0.009, 0.009, 9.203], [0.015, 1.432, 11.221], [1.991, 2.862, 11.223], [1.983, 4.255, 9.214], [0.094, 0.097, 13.281], [0.019, 1.427, 15.348], [1.906, 2.946, 15.338], [1.984, 4.259, 13.262], [0.015, 5.66, 9.21], [0.02, 7.022, 11.224], [1.981, 8.457, 11.233], [1.979, 9.848, 9.212], [0.001, 5.682, 13.268], [0.019, 7.026, 15.342], [1.998, 8.478, 15.332], [1.968, 9.84, 13.267], [3.992, 11.223, 9.292], [3.98, 1.443, 11.21], [6.001, 2.841, 11.239], [6.008, 4.256, 9.214], [3.887, 0.012, 13.172], [3.985, 1.424, 15.341], [6.092, 2.923, 15.325], [6.009, 4.258, 13.263], [3.981, 5.637, 9.196], [3.974, 7.022, 11.224], [6.006, 8.374, 11.145], [6.016, 9.856, 9.215], [3.996, 5.66, 13.283], [3.975, 7.023, 15.342], [5.991, 8.398, 15.427], [6.008, 9.851, 13.271], [7.99, 0.0, 17.346], [7.99, 1.412, 19.344], [1.998, 2.825, 19.344], [1.998, 4.238, 17.346], [7.99, 0.0, 21.341], [7.99, 1.412, 23.339], [1.998, 2.825, 23.339], [1.998, 4.238, 21.341], [7.99, 0.0, 25.337], [7.99, 1.412, 27.334], [1.998, 2.825, 27.334], [1.998, 4.238, 25.337], [7.99, 0.0, 29.332], [7.99, 1.412, 31.329], [1.998, 2.825, 31.329], [1.998, 4.238, 29.332], [7.99, 5.65, 17.346], [7.99, 7.062, 19.344], [1.998, 8.475, 19.344], [1.998, 9.888, 17.346], [7.99, 5.65, 21.341], [7.99, 7.062, 23.339], [1.998, 8.475, 23.339], [1.998, 9.888, 21.341], [7.99, 5.65, 25.337], [7.99, 7.062, 27.334], [1.998, 8.475, 27.334], [1.998, 9.888, 25.337], [7.99, 5.65, 29.332], [7.99, 7.062, 31.329], [1.998, 8.475, 31.329], [1.998, 9.888, 29.332], [3.995, 0.0, 17.346], [3.995, 1.412, 19.344], [5.993, 2.825, 19.344], [5.993, 4.238, 17.346], [3.995, 0.0, 21.341], [3.995, 1.412, 23.339], [5.993, 2.825, 23.339], [5.993, 4.238, 21.341], [3.995, 0.0, 25.337], [3.995, 1.412, 27.334], [5.993, 2.825, 27.334], [5.993, 4.238, 25.337], [3.995, 0.0, 29.332], [3.995, 1.412, 31.329], [5.993, 2.825, 31.329], [5.993, 4.238, 29.332], [3.995, 5.65, 17.346], [3.995, 7.062, 19.344], [5.993, 8.475, 19.344], [5.993, 9.888, 17.346], [3.995, 5.65, 21.341], [3.995, 7.062, 23.339], [5.993, 8.475, 23.339], [5.993, 9.888, 21.341], [3.995, 5.65, 25.337], [3.995, 7.062, 27.334], [5.993, 8.475, 27.334], [5.993, 9.888, 25.337], [3.995, 5.65, 29.332], [3.995, 7.062, 31.329], [5.993, 8.475, 31.329], [5.993, 9.888, 29.332]]}, "superlattice_after_relaxing": {"cell_A": [[7.99, 0.0, 0.0], [0.0, 11.3, 0.0], [0.0, 0.0, 32.328]], "symbols": ["Al", "As", "Al", "As", "Al", "As", "Al", "As", "Al", "As", "Al", "As", "Al", "As", "Al", "As", "Al", "As", "Al", "As", "Al", "Sb", "Al", "As", "Al", "As", "Al", "As", "Al", "As", "Al", "Sb", "Al", "As", "Al", "As", "Al", "As", "Al", "As", "Al", "As", "Al", "As", "Al", "As", "Al", "As", "Al", "As", "Al", "As", "Al", "Sb", "Al", "As", "Al", "As", "Al", "As", "Al", "As", "Al", "Sb", "Ge", "Ge", "Ge", "Ge", "Ge", "Ge", "Ge", "Ge", "Ge", "Ge", "Ge", "Ge", "Ge", "Ge", "Ge", "Ge", "Ge", "Ge", "Ge", "Ge", "Ge", "Ge", "Ge", "Ge", "Ge", "Ge", "Ge", "Ge", "Ge", "Ge", "Ge", "Ge", "Ge", "Ge", "Ge", "Ge", "Ge", "Ge", "Ge", "Ge", "Ge", "Ge", "Ge", "Ge", "Ge", "Ge", "Ge", "Ge", "Ge", "Ge", "Ge", "Ge", "Ge", "Ge", "Ge", "Ge", "Ge", "Ge", "Ge", "Ge", "Ge", "Ge", "Ge", "Ge"], "positions_A": [[0.002, -0.04, 1.06], [0.02, 1.36, 3.087], [1.993, 2.788, 3.049], [1.999, 4.177, 1.025], [0.095, 0.015, 5.121], [0.018, 1.35, 7.174], [1.908, 2.863, 7.143], [1.981, 4.19, 5.08], [0.004, 5.583, 1.012], [0.023, 6.932, 3.041], [1.988, 8.373, 3.053], [1.999, 9.832, 1.071], [0.0, 5.612, 5.095], [0.018, 6.953, 7.163], [1.998, 8.398, 7.142], [1.965, 9.758, 5.082], [3.993, 11.261, 1.023], [3.976, 1.369, 3.028], [5.997, 2.75, 3.085], [5.99, 4.171, 1.068], [3.886, -0.079, 4.974], [3.986, 1.338, 7.143], [6.091, 2.841, 7.133], [6.011, 4.188, 5.087], [3.989, 5.595, 1.034], [3.971, 6.936, 3.081], [5.999, 8.281, 2.926], [5.991, 9.828, 1.029], [3.996, 5.58, 5.127], [3.976, 6.95, 7.17], [5.991, 8.323, 7.224], [6.012, 9.766, 5.055], [0.008, -0.072, 9.189], [0.014, 1.352, 11.198], [1.991, 2.776, 11.183], [1.984, 4.177, 9.186], [0.095, 0.005, 13.247], [0.024, 1.381, 15.286], [1.895, 2.927, 15.317], [1.985, 4.176, 13.207], [0.013, 5.579, 9.195], [0.019, 6.945, 11.207], [1.982, 8.376, 11.191], [1.979, 9.772, 9.183], [0.001, 5.59, 13.243], [0.019, 6.977, 15.303], [1.998, 8.441, 15.297], [1.969, 9.759, 13.21], [3.992, 11.144, 9.274], [3.981, 1.36, 11.196], [6.0, 2.757, 11.195], [6.007, 4.177, 9.185], [3.885, -0.074, 13.161], [3.982, 1.396, 15.313], [6.104, 2.889, 15.283], [6.007, 4.176, 13.2], [3.982, 5.558, 9.185], [3.976, 6.948, 11.204], [6.005, 8.298, 11.115], [6.015, 9.778, 9.185], [3.995, 5.57, 13.249], [3.975, 6.974, 15.289], [5.991, 8.347, 15.43], [6.007, 9.767, 13.247], [7.995, 0.025, 17.368], [7.988, 1.503, 19.33], [1.999, 2.909, 19.349], [1.974, 4.297, 17.34], [7.99, 0.088, 21.339], [7.992, 1.5, 23.342], [1.999, 2.913, 23.363], [2.002, 4.312, 21.355], [7.99, 0.086, 25.345], [7.991, 1.496, 27.347], [1.998, 2.911, 27.361], [1.997, 4.325, 25.361], [7.989, 0.094, 29.352], [7.987, 1.425, 31.402], [1.998, 2.825, 31.298], [1.997, 4.328, 29.361], [7.996, 5.714, 17.429], [7.987, 7.173, 19.383], [1.991, 8.571, 19.362], [1.986, 9.885, 17.304], [7.992, 5.721, 21.35], [7.992, 7.144, 23.346], [1.997, 8.562, 23.357], [2.002, 9.98, 21.36], [7.991, 5.737, 25.348], [7.991, 7.143, 27.347], [1.997, 8.558, 27.367], [1.997, 9.97, 25.362], [7.992, 5.745, 29.352], [7.985, 7.088, 31.391], [1.997, 8.494, 31.319], [1.997, 9.981, 29.365], [3.996, -0.049, 17.479], [3.999, 1.496, 19.368], [5.993, 2.921, 19.332], [6.017, 4.294, 17.301], [3.996, 0.097, 21.373], [3.995, 1.502, 23.367], [5.992, 2.913, 23.359], [5.99, 4.313, 21.349], [3.996, 0.083, 25.354], [3.994, 1.497, 27.345], [5.993, 2.911, 27.365], [5.994, 4.325, 25.361], [3.996, 0.093, 29.34], [3.998, 1.425, 31.379], [5.991, 2.839, 31.317], [5.993, 4.332, 29.368], [3.989, 5.669, 17.384], [3.999, 7.165, 19.334], [6.0, 8.578, 19.399], [6.009, 9.882, 17.348], [3.995, 5.734, 21.331], [3.995, 7.146, 23.339], [5.994, 8.558, 23.369], [5.989, 9.981, 21.387], [3.995, 5.737, 25.343], [3.994, 7.143, 27.347], [5.994, 8.555, 27.358], [5.994, 9.97, 25.364], [3.994, 5.746, 29.356], [4.0, 7.088, 31.4], [5.993, 8.503, 31.285], [5.993, 9.983, 29.342]]}, "run_times": ["r²SCAN+rVV10 relaxation of a strained layer in VASP, 2 runs (4 to 32 atoms): 65 to 1,437 s each on 16 vCPUs (Intel Xeon).", "r²SCAN and HSE06 levels of a strained layer in VASP, 2 runs (4 to 32 atoms): 246 to 780 s each on 16 vCPUs (AMD EPYC, Intel Xeon).", "r²SCAN levels of a strained layer, without and with spin–orbit coupling, in VASP, 2 runs (4 to 32 atoms): 62 to 413 s each on 16 vCPUs (Intel Xeon).", "r²SCAN relaxation of the superlattice in VASP (128 atoms): 1,073 s on 60 vCPUs (AMD EPYC)."]}